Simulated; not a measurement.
{"formula": "SnSbSe2Br", "space_group": "P2_1/m", "property": "electric field gradients and quadrupole couplings", "method": {"name": "r²SCAN+rVV10", "program": "dft", "known_error": "In our tests on 74 crystals, 83 quadrupole couplings of various elements lay typically 10% from the measured ones, and within 25% four times in five, though small ones can be far off."}, "notes": ["The gradients are for atoms at rest. Vzz is the tensor's principal value of largest size. A coupling is the size of eQVzz/h, for the isotope's tabulated quadrupole moment Q (Stone, IAEA, INDC(NDS)-0833, 2021). A site's number counts its element's sites in the structure's order.", "Spin–orbit coupling is left out, which can move the gradients at and beside Sn and Sb. In our tests it moved some heavy elements' by next to nothing, and Bi's in Bi₂Se₃ by over half.", "The remaining notes are on the crystal's structure and ground state.", "Without spin–orbit coupling, a narrow gap in r²SCAN+rVV10 of a compound of Sb, Te, Hg or Tl can be too wide as well as too narrow."], "caution": "The crystal's structure or ground state is in some doubt; see the notes after the results.", "values": {"sites": {"Sn": {"Vzz_1e21_V_per_m2": -9.28, "asymmetry": 0.25}, "Sb": {"Vzz_1e21_V_per_m2": -22.5, "asymmetry": 0.08, "isotope": "121Sb", "quadrupole_coupling_size_MHz": 296, "highest_NQR_line_MHz": 88.7}, "Se1": {"Vzz_1e21_V_per_m2": -9.93, "asymmetry": 0.38}, "Se2": {"Vzz_1e21_V_per_m2": 22.2, "asymmetry": 0.03}, "Br": {"Vzz_1e21_V_per_m2": -21.2, "asymmetry": 0.09, "Vzz_axis": "at 88° to its shortest bond (to Sb)", "isotope": "79Br", "quadrupole_coupling_size_MHz": 158, "highest_NQR_line_MHz": 79.3}}}, "structure": {"cell": {"a": 8.462, "b": 4.105, "c": 8.693, "beta": 96.31}, "sites": [["Sn", "2e", -0.0518, 0.25, 0.2548], ["Sb", "2e", 0.6482, 0.25, 0.6364], ["Se", "2e", 0.1891, 0.25, 0.5012], ["Se", "2e", 0.8692, 0.25, 0.8665], ["Br", "2e", 0.5051, 0.25, 0.1945]], "relaxed_in": "r²SCAN+rVV10", "starting_structure": "a calculated one from the Alexandria database"}, "ground_state": {"method": "r²SCAN+rVV10", "program": "dft", "energy_above_hull_meV_per_atom": 52, "magnetic_order": "none"}, "notes_on_the_results": {"notes": ["By Löwdin's projections, Br's p orbital along the axis of Vzz holds 1.92 electrons, and the two across it 1.72 each on average. These counts move charge from anions to cations, so they compare only between sites with like neighbours, and to about 0.03 electron. In our tests such counts followed large changes of a gradient, but not always those of about 10%.", "The remaining notes are on the crystal's structure and ground state.", "The crystal's relaxation moved far from the starting structure."]}, "run_times": {"this_property": ["r²SCAN+rVV10 single point with electric field gradients (10 atoms, 140 k-points): 11 s on 16 vCPUs (Intel Xeon).", "r²SCAN+rVV10 single point (10 atoms, 140 k-points): 14 s on 16 vCPUs (Intel Xeon).", "Together these used 6.7 vCPU-minutes."]}}